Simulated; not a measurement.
{"formula": "LaAsO3", "space_group": "R-3m", "property": "band gap", "method": {"name": "HSE06, without phonons or spin–orbit coupling, but for the values that name the coupling", "program": "dft", "known_error": "In our tests on crystals other than halides to which it gave 4 to 6 eV, HSE06 missed 14 measured band gaps by 0.4 eV on average, nearly always too narrow, and 28 edges of absorption by as much, either way."}, "notes": ["HSE06's band edges were sought on its k-mesh, at points where the ground state's bands lie at or near their edges, and where its own levels pointed to a narrower gap. So a place that symmetry doesn't fix is usually taken from those bands, and is only rough.", "Coordinates of k are in the reciprocal axes of the conventional cell."], "caution": "The crystal's structure or ground state is in some doubt; see the notes after the results.", "structure": {"cell": {"a": 6.353, "c": 16.141}, "sites": [["La", "6c", 0, 0, 0.1259], ["As", "6c", 0, 0, 0.3156], ["O", "18h", 0.1363, 0.8637, 0.7446]], "relaxed_in": "r²SCAN+rVV10", "starting_structure": "a calculated one from the Alexandria database"}, "values": {"band_gap_eV": 5.28, "gap_type": "indirect", "valence_top_at": "near k = (0.24, 0.21, 0.06)", "conduction_bottom_at": "zone-boundary point k = (0, 0, 1.5)", "least_direct_gap_eV": 5.38, "least_direct_gap_at": "Γ", "band_gap_with_spin_orbit_eV": 5.28}, "ground_state": {"method": "r²SCAN+rVV10", "program": "dft", "energy_above_hull_meV_per_atom": 205, "band_gap_eV": 4.14, "magnetic_order": "none"}, "notes_on_the_results": {"notes": ["Spin–orbit coupling doesn't change the gap in r²SCAN on this structure, and so is taken not to change HSE06's.", "The remaining notes are on the crystal's structure and ground state.", "The crystal lies 205 meV per atom above another structure of this formula, one from the Materials Project in space group P2_1/m."]}, "run_times": {"this_property": ["HSE06 single point with band energies (10 atoms, 3×3×3 k-mesh, bands at 5 k-points): 13 s on 16 vCPUs (Intel Xeon).", "r²SCAN single point, 2 runs (10 atoms): 8 s (4×4×4 k-mesh) and 12 s (6×6×6 k-mesh) on 4 vCPUs (Intel Xeon).", "r²SCAN single point with band energies, 3 runs (10 atoms, 4×4×4 k-mesh): from 12 s (bands at 22 k-points) to 15 s (bands at 28 k-points) on 4 vCPUs (Intel Xeon), summing to 42 s.", "r²SCAN+SOC single point with band energies (10 atoms, 4×4×4 k-mesh, with a search for the band edges over many further k-points): 7 s on 16 vCPUs (Intel Xeon).", "Together these used 9.5 vCPU-minutes.", "Of these, the runs added for a study of the band edges with spin–orbit coupling (methods run: r²SCAN, r²SCAN+SOC) used 6.0 vCPU-minutes.", "A calculation may also rest on runs that weren't added for it."]}}